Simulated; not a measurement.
{"title": "Co-reactant's ligand exchange, on amorphous InGaZnO₄ with 6.9 OH per nm²: first MoF₆ binds at O–H and loses F as HF; and in this step H₂O replaces the grafted group's F with OH, releasing HF", "sort": "co-reactant's ligand exchange", "process": "Steps of this sort occur in a co-reactant's half-cycle of atomic layer deposition. These molecules and this surface are one of many combinations that were calculated for comparison, and need not be a working process.", "equation": "O–MoF₅* + H₂O → O–MoF₄(OH)* + HF", "notation": "A star marks what is bound to the surface. The atoms before a grafted atom count the surface's hydrogens that its ligands have taken, and it may be bonded to more.", "surface": "amorphous InGaZnO₄ with 6.9 OH per nm², carrying the product of O–H* + MoF₆ → O–MoF₅* + HF. Its Mo atom is bonded to one O and one OH of the face's own", "molecules": ["MoF₆, molybdenum hexafluoride", "H₂O, water", "HF, hydrogen fluoride"], "series": [{"series": "on several surfaces: first MoF₆ binds at X–H and loses F as HF; and in this step H₂O replaces the grafted group's F with OH, releasing HF", "what_changes": "the surface", "here": "amorphous InGaZnO₄ with 6.9 OH per nm²"}, {"series": "on amorphous InGaZnO₄ with 6.9 OH per nm²: first MF₆ binds at O–H and loses F as HF; and in this step H₂O replaces the grafted group's F with OH, releasing HF", "what_changes": "the central atom M", "here": "Mo"}], "method": {"slab": "The slab was cut from a glass that the learned potential PET-MAD-S 1.6 quenched from the melt, and that r²SCAN+rVV10 relaxed to zero stress. Its lower part is held, and carries three split water molecules. That potential placed the water, and annealed the slab, and r²SCAN+rVV10 then chose among several forms. This is one patch of 1.2 nm² of one glass, whose sites differ from each other and from other patches'. For this record DFT relaxed all but the 49 held atoms of the slab's 110 (Ga₁₂In₁₂MoZn₁₂H₁₃O₅₅F₅), in a periodic cell of 10.83 by 10.76 Å at 88° (1.16 nm²) that is 27.5 Å high.", "dft": "Plane-wave PAW DFT in our DFT code, with a cutoff of 570 eV (around which the plane waves fade out), the Γ point alone, Gaussian smearing of 0.01 eV and a dipole correction. Each gas is one molecule in a box, at the same cutoff. Structures were converged on r²SCAN+rVV10's own forces, to 0.03 eV/Å unless a doubt says otherwise, by our optimiser, in which a learned potential only chooses the next point. Each energy is then a single point with a search for lower electronic states, magnetic ones included. The values in HSE06-D3(BJ), rev-vdW-DF2 and RPBE are such single points on r²SCAN+rVV10's structures, and not those methods' own minima or saddles. RPBE has no dispersion term, so can put a state that dispersion binds, as it does a large adsorbed molecule, far too high.", "search": "Paths were searched with the potential PET-MAD (PET-MAD-S 1.6, learned from r²SCAN without spin), with D3(BJ) added. From 13 choices of reacting atoms it relaxed 208 poses with the bonds half made, tried to climb from 37 of them to saddles, and drove the bonds from 20 other starts, and found 32 paths, repeats included. The choices were of these sorts: at the grafted Mo, with the molecule's hydrogen going straight to the F; at the grafted Mo, with the molecule's proton passed on by an OH bonded to one Ga and one In; at the grafted Mo, with the molecule's proton passed on by an OH bonded to one Ga and one Mo; at the grafted Mo, with the molecule's proton passed on by an OH bonded to two Zn. A second learned potential made 178 further searches for saddles and relaxed 200 poses of the adsorbed gas. The path that is given began as the second potential's proposal. 8 of the lowest paths were then tried in DFT. The record gives one that runs downhill from the gas if there is one, and otherwise the lowest, preferring those without side reactions. Each saddle has a negative curvature in DFT, and was followed down on both sides. A lower path, or another reaction altogether, may exist. Any barrier between the gas and the path's start wasn't searched for in DFT.", "zero_point_terms": "They are harmonic, from the vibrations of 15 atoms at and around the reacting bonds, with all the others held. Each is for r²SCAN+rVV10's own states, and needn't suit a method whose value is between others.", "warnings": "The optimiser's points go through the program's interface for dynamics, which can warn of a trajectory's energy whenever the search jumps to an unrelated structure. A real change of electronic state at a given structure shows against its single point, and is then listed as a doubt."}, "known_errors": ["This sort of step missed our check against measurements. Against 4 measured apparent activation energies, of silanes with silica's OH and of water with Al–CH₃, with zero-point terms added, r²SCAN+rVV10 was off by 0.27 eV on average (31% of their mean size), and too low in 2. On the same structures the error was 0.26 eV (30%) in HSE06-D3(BJ), 0.28 eV (33%) in rev-vdW-DF2, 0.48 eV (56%) in RPBE. Of 5 differences over 0.3 eV between those cases, r²SCAN+rVV10 had the right sign in 3, and was off by 0.45 eV (55%) on average. One reference was measured in supercritical CO₂, and one is our slope through two measured rates. No barrier of a metal precursor, or on a nitride, was checked. As a rough test of energies, one molecule's ligand exchanges in r²SCAN+rVV10 released this share of a whole cycle's measured heat, which includes the film's condensation: 72% for Al₂O₃.", "In 97 random steps of this kind, searched with one potential, a second search with twice the tries found a path more than 0.1 eV lower, or one with no barrier, in 16, where barriers averaged 0.9 eV. Three slower ones hadn't ended, and neither search can find a mechanism that wasn't among its routes.", "On our structures, mostly of non-metals, VASP's single points repeated 133 of r²SCAN+rVV10's barriers to 0.008 eV on average (1% of their mean size), and 159 reaction energies to 0.012 eV (1%). A finer k-mesh moved such values by under 0.01 eV on average (under 1%), and by 0.17 eV at most.", "Energies are electronic ones, extrapolated to no smearing, with no zero-point, thermal or entropy terms and no spin–orbit coupling. They hold for this slab and coverage, and the slab's size wasn't varied for this case."], "doubts": ["Some of these results are doubtful; see the notes after them."], "reacting_bonds": {"site_and_mechanism": "at the grafted Mo, with the molecule's proton passed on by an OH bonded to two Zn", "bonds_to_form": ["Mo105–O111", "H112–O94", "H95–F109"], "bonds_to_break": ["O111–H112", "O94–H95"], "bonds_free_to_break_or_stay": ["Ga81–F109", "Mo105–F109"]}, "outcome": "4 saddles were found on the path. The path's largest rise is from the adsorbed complex to the products apart.", "values": [{"quantity": "barrier", "definition": "The energy of saddle 2 less that of the adsorbed complex. It's the path's largest rise from a minimum to a later saddle. The path itself starts 0.43 eV above the latter, and no barrier between those two was calculated. In rev-vdW-DF2 and RPBE, another of the path's saddles or minima gives a larger value, which is the one given.", "eV": {"r²SCAN+rVV10": 0.76, "HSE06-D3(BJ)": 0.46, "rev-vdW-DF2": 0.52, "RPBE": 0.05}, "agreement": "The slab's 3 methods with dispersion span 0.30 eV, or 39% of r²SCAN+rVV10's value.", "zero_point_term_to_add_eV": {"r²SCAN+rVV10": -0.03}}, {"quantity": "saddle's energy from the gas", "definition": "The energy of saddle 2 less that of the reactants apart. It's negative where the saddle lies below the gas's level. In rev-vdW-DF2 and RPBE, another of the path's saddles or minima gives a larger value, which is the one given.", "eV": {"r²SCAN+rVV10": -0.28, "HSE06-D3(BJ)": -0.39, "rev-vdW-DF2": -0.34, "RPBE": -0.28}, "agreement": "The slab's 3 methods with dispersion agree on the sign, and span 0.11 eV, or 39% of r²SCAN+rVV10's value. RPBE, without dispersion, has the same sign as r²SCAN+rVV10.", "zero_point_term_to_add_eV": {"r²SCAN+rVV10": 0.07}}, {"quantity": "reverse barrier", "definition": "The energy of saddle 2 less that of the path's end. It's the largest such rise on the way back from the path's end. In rev-vdW-DF2 and RPBE, another of the path's saddles or minima gives a larger value, which is the one given.", "eV": {"r²SCAN+rVV10": 0.36, "HSE06-D3(BJ)": 0.43, "rev-vdW-DF2": 0.4, "RPBE": 0.42}, "agreement": "The slab's 3 methods with dispersion span 0.07 eV, or 19% of r²SCAN+rVV10's value.", "zero_point_term_to_add_eV": {"r²SCAN+rVV10": -0.02}}, {"quantity": "largest rise", "definition": "Each method's own largest rise from one state to a later one, between the reactants and the products, among the states that it calculated. In r²SCAN+rVV10 it's from the adsorbed complex to the products apart.", "eV": {"r²SCAN+rVV10": 1.25, "HSE06-D3(BJ)": 0.79, "rev-vdW-DF2": 0.94, "RPBE": 0.68}, "agreement": "The slab's 3 methods with dispersion span 0.46 eV, or 37% of r²SCAN+rVV10's value.", "zero_point_term_to_add_eV": {"r²SCAN+rVV10": -0.11}}, {"quantity": "adsorption energy", "definition": "The energy of the adsorbed complex less that of the reactants apart. It's negative where the gas binds, before it reacts. Only places near the reacting sites were searched.", "eV": {"r²SCAN+rVV10": -1.03, "HSE06-D3(BJ)": -0.86, "rev-vdW-DF2": -0.86, "RPBE": -0.16}, "agreement": "The slab's 3 methods with dispersion agree on the sign, and span 0.17 eV, or 17% of r²SCAN+rVV10's value. RPBE, without dispersion, has the same sign as r²SCAN+rVV10.", "zero_point_term_to_add_eV": {"r²SCAN+rVV10": 0.1}}, {"quantity": "reaction energy", "definition": "The energy of the products apart less that of the reactants apart. It's negative where the step releases energy. The surface after was relaxed from this path's end, and may not be in its lowest form.", "eV": {"r²SCAN+rVV10": 0.21, "HSE06-D3(BJ)": -0.06, "rev-vdW-DF2": 0.08, "RPBE": -0.16}, "agreement": "The slab's 3 methods with dispersion disagree on the sign, and span 0.27 eV, or 129% of r²SCAN+rVV10's value. RPBE, without dispersion, has the opposite sign to r²SCAN+rVV10.", "zero_point_term_to_add_eV": {"r²SCAN+rVV10": -0.01}}, {"quantity": "reaction energy to the lowest product found", "definition": "The same equation's energy, to the lowest product of a separate search over sites and conformers, which a learned potential proposed and DFT relaxed. No path to that product was calculated. This case's series take this value. Its route or site, before it relaxed: at the grafted Mo, with the molecule's proton passed on by an OH bonded to two Zn. In it Ga81 is bonded to O79, O67, O69, O111 and O66; O94 is bonded to H112, Zn62 and Zn73; Mo105 is bonded to O97, F107, F108, F106, F110, O66 and O111; O111 is bonded to H113, Ga81 and Mo105; H112 is bonded to O94. It's the lower of the two in r²SCAN+rVV10, but in RPBE the product of the plain reaction energy lies lower.", "eV": {"r²SCAN+rVV10": -0.02, "HSE06-D3(BJ)": -0.1, "rev-vdW-DF2": -0.07, "RPBE": 0.01}, "agreement": "The slab's 3 methods with dispersion agree on the sign, and span 0.08 eV."}, {"quantity": "reaction energy before anything leaves", "definition": "The energy of the path's end less that of the reactants apart.", "eV": {"r²SCAN+rVV10": -0.64, "HSE06-D3(BJ)": -0.82, "rev-vdW-DF2": -0.74, "RPBE": -0.69}, "agreement": "The slab's 3 methods with dispersion agree on the sign, and span 0.18 eV, or 28% of r²SCAN+rVV10's value. RPBE, without dispersion, has the same sign as r²SCAN+rVV10.", "zero_point_term_to_add_eV": {"r²SCAN+rVV10": 0.09}}, {"quantity": "desorption energy of what leaves", "definition": "The energy of the products apart less that of the path's end. It includes the surface's relaxation afterwards, and no barrier to it was searched for.", "eV": {"r²SCAN+rVV10": 0.85, "HSE06-D3(BJ)": 0.76, "rev-vdW-DF2": 0.82, "RPBE": 0.54}, "agreement": "The slab's 3 methods with dispersion agree on the sign, and span 0.09 eV, or 11% of r²SCAN+rVV10's value. RPBE, without dispersion, has the same sign as r²SCAN+rVV10.", "zero_point_term_to_add_eV": {"r²SCAN+rVV10": -0.1}}], "rate_constants": {"about": "log₁₀ of rates in s⁻¹ over one saddle at one site, by harmonic transition-state theory. Each takes its method's energies, and r²SCAN+rVV10's quantum vibrations of the atoms that the zero-point terms cover, with those under 50 cm⁻¹ raised to that. The spread is that of the methods with dispersion. It isn't the whole error, since tunnelling, other paths, anharmonic motion and the other atoms' entropy are left out. None is given where a barrier is too low for the theory, or from a molecule that the method binds by under 3kT. They haven't been checked against measurements, and aren't rates of growth or etching.", "tables": [{"of": "From the gas over saddle 2. It's for a free site and an ideal gas at 1 Torr, and holds while adsorbed molecules mostly desorb again. None is given where they would mostly fill the site. The products lie above this saddle, so the whole step can be far slower.", "rates": [{"celsius": 200, "log10_per_second": {"r²SCAN+rVV10": 4.9, "HSE06-D3(BJ)": null, "rev-vdW-DF2": null, "RPBE": 5.0}}, {"celsius": 300, "log10_per_second": {"r²SCAN+rVV10": 4.5, "HSE06-D3(BJ)": null, "rev-vdW-DF2": null, "RPBE": 4.6}}, {"celsius": 400, "log10_per_second": {"r²SCAN+rVV10": 4.2, "HSE06-D3(BJ)": null, "rev-vdW-DF2": 4.8, "RPBE": 4.3}}]}, {"of": "From the adsorbed complex over saddle 2. The molecule can desorb instead, so this doesn't rank gases by how readily they react. In RPBE another saddle or minimum gives a larger rise, so there the step is probably slower. The products lie above this saddle, so the whole step can be far slower.", "rates": [{"celsius": 100, "log10_per_second": {"r²SCAN+rVV10": 3.4, "HSE06-D3(BJ)": 7.4, "rev-vdW-DF2": 6.9, "RPBE": null}, "spread_in_decades": 4.0}, {"celsius": 200, "log10_per_second": {"r²SCAN+rVV10": 5.6, "HSE06-D3(BJ)": 8.7, "rev-vdW-DF2": 8.3, "RPBE": null}, "spread_in_decades": 3.1}, {"celsius": 300, "log10_per_second": {"r²SCAN+rVV10": 7.0, "HSE06-D3(BJ)": 9.6, "rev-vdW-DF2": 9.3, "RPBE": null}, "spread_in_decades": 2.6}, {"celsius": 400, "log10_per_second": {"r²SCAN+rVV10": 8.0, "HSE06-D3(BJ)": 10.2, "rev-vdW-DF2": 9.9, "RPBE": null}, "spread_in_decades": 2.2}]}, {"of": "Backwards from the path's end over saddle 2. The molecule can desorb instead, so this doesn't rank gases by how readily they react.", "rates": [{"celsius": 100, "log10_per_second": {"r²SCAN+rVV10": 8.1, "HSE06-D3(BJ)": 7.2, "rev-vdW-DF2": 7.9, "RPBE": 7.6}, "spread_in_decades": 0.9}, {"celsius": 200, "log10_per_second": {"r²SCAN+rVV10": 9.2, "HSE06-D3(BJ)": 8.5, "rev-vdW-DF2": 9.0, "RPBE": 8.7}, "spread_in_decades": 0.7}, {"celsius": 300, "log10_per_second": {"r²SCAN+rVV10": 9.9, "HSE06-D3(BJ)": 9.3, "rev-vdW-DF2": 9.7, "RPBE": 9.5}, "spread_in_decades": 0.6}, {"celsius": 400, "log10_per_second": {"r²SCAN+rVV10": 10.4, "HSE06-D3(BJ)": 9.9, "rev-vdW-DF2": 10.2, "RPBE": 10.1}, "spread_in_decades": 0.5}]}]}, "notes": ["Where two minima follow each other on the path, the saddle between them wasn't located. They can differ in conformation or in bonding.", "The first search's path had its top at -0.28 eV from the reactants apart in r²SCAN+rVV10, and a saddle at which none of the step's bonds was clearly changing. So the search was repeated from another seed. That gave a path whose saddles and end reach +0.24 eV, and whose last energy, with any further reactions, is +0.03 eV. It was less sound or not clearly better, so this record gives the first. The first's last energy is +0.21 eV."], "states": {"about": "All of these are r²SCAN+rVV10's, unless a key names another method. An atom's number is its place in the cell, and a bonded neighbour is any atom within about 1.3 times the sum of the covalent radii, which at a saddle can be a mere contact. Energies count from the surface before the step, with any arriving gas far away. An imaginary wavenumber is from DFT's curvature along a direction that the optimiser's model gave, so its size is a lower limit. Stiff vibrations are the harmonic ones above 1300 cm⁻¹, of the atoms around the reacting bonds alone. A slab's gap and edges are those of the whole thin slab at its k-points, surface states and underside included, so they aren't the material's own. Where a molecule has no bound empty level, its LUMO is a state of its box. The dipole is the whole cell's, and is positive where its positive end is on top.", "in_order": [{"state": "the surface before the step", "is": "a minimum", "lengths_Å": {"H95–F109": 3.81, "O94–H95": 0.96, "Ga81–F109": 1.92, "Mo105–F109": 2.14}, "stiff_vibrations_per_cm": [3676, 3841], "bonded_neighbours_Å": {"Ga81": "O79 1.84, O67 1.86, O69 1.91, O66 1.97, F109 1.92", "O94": "H95 0.96, Zn62 1.94, Zn73 1.98", "H95": "O94 0.96", "Mo105": "O97 1.77, O66 2.05, F107 1.84, F108 1.89, F106 1.91, F110 1.93, F109 2.14", "F109": "Ga81 1.92, Mo105 2.14"}, "bader_charges_e": {"Ga81": 2.02, "O94": -1.25, "H95": 0.58, "Mo105": 3.09, "F109": -0.7}, "gap_eV": {"r²SCAN+rVV10": 1.32, "HSE06-D3(BJ)": 2.39}, "band_edges_from_the_vacuum_eV": {"r²SCAN+rVV10": {"highest_filled": -6.5, "lowest_empty": -5.17}, "HSE06-D3(BJ)": {"highest_filled": -7.33, "lowest_empty": -4.93}}, "dipole_e_Å": -0.78}, {"state": "the arriving gas", "is": "a molecule of H₂O", "lengths_Å": {"O111–H112": 0.96}, "stiff_vibrations_per_cm": [1642, 3810, 3912], "bonded_neighbours_Å": {"O111": "H112 0.96, H113 0.96", "H112": "O111 0.96"}, "bader_charges_e": {"O111": -1.14, "H112": 0.57}, "homo_lumo_gap_eV": {"r²SCAN+rVV10": 7.22, "HSE06-D3(BJ)": 7.97}}, {"state": "the adsorbed complex", "is": "a minimum off the path, the lowest that was found with the gas whole, which may lie at another site", "energy_eV": -1.03, "lengths_Å": {"O111–H112": 1.01, "O111–Ga83": 2.25, "H112–O54": 1.62}, "stiff_vibrations_per_cm": [1639, 2806, 3688, 3789, 3838], "bonded_neighbours_Å": {"O54": "Ga65 1.87, Ga51 1.97, In59 2.20", "Ga83": "O71 1.82, O78 1.83, O67 1.87, O97 1.97, O111 2.25", "O111": "H113 0.97, H112 1.01, Ga83 2.25", "H112": "O111 1.01"}, "bader_charges_e": {"O54": -1.32, "Ga83": 1.99, "O111": -1.25, "H112": 0.64, "sum over the atoms from the gas": 0.0}, "gap_eV": {"r²SCAN+rVV10": 1.56, "HSE06-D3(BJ)": 2.66}, "dipole_e_Å": -0.78, "other_bonds_since_the_reactants": "Ga83–O111 formed"}, {"state": "the path's start", "is": "a minimum", "energy_eV": -0.6, "lengths_Å": {"Mo105–O111": 3.94, "H112–O94": 1.82, "H95–F109": 3.8, "O111–H112": 0.99, "O94–H95": 0.96, "Ga81–F109": 1.99, "Mo105–F109": 2.14}, "stiff_vibrations_per_cm": [1611, 3237, 3381, 3766, 3823], "bonded_neighbours_Å": {"Ga81": "O79 1.88, O69 1.89, O67 1.90, O66 1.95, F109 1.99", "O94": "H95 0.96, Zn62 1.97, Zn73 2.07", "H95": "O94 0.96", "Mo105": "O97 1.69, O66 2.16, F108 1.89, F106 1.90, F110 1.91, F107 1.95, F109 2.14", "F109": "Ga81 1.99, Mo105 2.14", "O111": "H113 0.99, H112 0.99, Ga83 1.94", "H112": "O111 0.99"}, "bader_charges_e": {"Ga81": 2.01, "O94": -1.25, "H95": 0.58, "Mo105": 3.01, "F109": -0.73, "O111": -1.23, "H112": 0.65, "sum over the atoms from the gas": 0.09}, "gap_eV": {"r²SCAN+rVV10": 1.99, "HSE06-D3(BJ)": 3.12}, "dipole_e_Å": -0.45, "other_bonds_since_the_reactants": "Ga83–O111 formed, and Ga83–O97 parted"}, {"state": "saddle 1", "is": "a saddle", "energy_eV": -0.3, "lengths_Å": {"Mo105–O111": 4.25, "H112–O94": 1.76, "H95–F109": 3.62, "O111–H112": 1.0, "O94–H95": 0.96, "Ga81–F109": 1.88, "Mo105–F109": 3.08}, "angles_deg": {"H112–O111–Mo105": 133, "F109–Mo105–O111": 35, "O111–H112–O94": 148, "H95–O94–H112": 121, "O94–H95–F109": 53, "Ga81–F109–H95": 102, "Mo105–F109–H95": 164}, "imaginary_wavenumber_per_cm": 57, "stiff_vibrations_per_cm": [1677, 2949, 3198, 3732, 3820], "bonded_neighbours_Å": {"Ga81": "F109 1.88, O79 1.89, O69 1.89, O67 1.90, O66 2.03", "O94": "H95 0.96, Zn62 1.95, Zn73 2.05", "H95": "O94 0.96", "Mo105": "O97 1.69, O66 2.07, F107 1.88, F108 1.88, F106 1.89, F110 1.90", "F109": "Ga81 1.88", "O111": "H112 1.00, H113 1.01, Ga83 1.93", "H112": "O111 1.00"}, "bader_charges_e": {"Ga81": 2.01, "O94": -1.25, "H95": 0.58, "Mo105": 3.01, "F109": -0.78, "O111": -1.24, "H112": 0.64}, "gap_eV": {"r²SCAN+rVV10": 1.15, "HSE06-D3(BJ)": 2.28}, "dipole_e_Å": -0.57, "other_bonds_since_the_reactants": "Ga83–O111 formed, and Ga83–O97 parted"}, {"state": "intermediate 1", "is": "a minimum", "energy_eV": -0.47, "lengths_Å": {"Mo105–O111": 4.27, "H112–O94": 1.63, "H95–F109": 3.7, "O111–H112": 1.01, "O94–H95": 0.96, "Ga81–F109": 1.88, "Mo105–F109": 3.6}, "other_bonds_since_the_reactants": "Ga65–O97 and Ga83–O111 formed, and Ga83–O97 parted"}, {"state": "saddle 2", "is": "a saddle", "energy_eV": -0.28, "lengths_Å": {"Mo105–O111": 4.39, "H112–O94": 1.03, "H95–F109": 2.95, "O111–H112": 1.53, "O94–H95": 0.96, "Ga81–F109": 1.84, "Mo105–F109": 3.81}, "angles_deg": {"H112–O111–Mo105": 122, "F109–Mo105–O111": 41, "O111–H112–O94": 158, "H95–O94–H112": 112, "O94–H95–F109": 85, "Ga81–F109–H95": 111, "Mo105–F109–H95": 146}, "imaginary_wavenumber_per_cm": 179, "stiff_vibrations_per_cm": [1609, 2572, 3539, 3800, 3871], "bonded_neighbours_Å": {"Ga81": "F109 1.84, O67 1.88, O69 1.91, O79 1.91, O66 2.09", "O94": "H95 0.96, H112 1.03, Zn62 1.98", "H95": "O94 0.96", "Mo105": "O97 1.70, O66 1.97, F107 1.88, F108 1.89, F110 1.89, F106 1.91", "F109": "Ga81 1.84", "O111": "H113 0.96, Ga83 1.83", "H112": "O94 1.03"}, "bader_charges_e": {"Ga81": 2.01, "O94": -1.26, "H95": 0.62, "Mo105": 3.04, "F109": -0.77, "O111": -1.23, "H112": 0.66}, "gap_eV": {"r²SCAN+rVV10": 0.97, "HSE06-D3(BJ)": 2.05}, "dipole_e_Å": -0.65, "other_bonds_since_the_reactants": "Ga65–O97 and Ga83–O111 formed, and Zn73–O94 and Ga83–O97 parted"}, {"state": "intermediate 2", "is": "a minimum", "energy_eV": -0.39, "lengths_Å": {"Mo105–O111": 4.47, "H112–O94": 1.01, "H95–F109": 1.81, "O111–H112": 1.64, "O94–H95": 0.98, "Ga81–F109": 1.88, "Mo105–F109": 3.99}, "other_bonds_since_the_reactants": "Zn73–O102 and Ga83–O111 formed, and Zn73–O94 and Ga83–O97 parted"}, {"state": "intermediate 3", "is": "a minimum", "energy_eV": -0.3, "lengths_Å": {"Mo105–O111": 4.3, "H112–O94": 0.97, "H95–F109": 1.45, "O111–H112": 4.67, "O94–H95": 1.03, "Ga81–F109": 1.98, "Mo105–F109": 4.04}, "other_bonds_since_the_reactants": "Ga83–O111 formed, and Zn73–O94 and Ga83–O97 parted"}, {"state": "saddle 3", "is": "a saddle", "energy_eV": -0.28, "lengths_Å": {"Mo105–O111": 4.18, "H112–O94": 0.97, "H95–F109": 1.19, "O111–H112": 4.84, "O94–H95": 1.17, "Ga81–F109": 2.18, "Mo105–F109": 4.04}, "angles_deg": {"H112–O111–Mo105": 101, "F109–Mo105–O111": 45, "O111–H112–O94": 28, "H95–O94–H112": 114, "O94–H95–F109": 168, "Ga81–F109–H95": 110, "Mo105–F109–H95": 160}, "imaginary_wavenumber_per_cm": 132, "stiff_vibrations_per_cm": [1308, 1564, 3729, 3766, 3831], "bonded_neighbours_Å": {"Ga81": "O67 1.85, O69 1.88, O66 1.90, O79 1.92, F109 2.18", "O94": "H112 0.97, H95 1.17, Zn62 2.03, Zn73 2.21", "H95": "O94 1.17, F109 1.19", "Mo105": "O97 1.69, O66 2.06, F107 1.85, F108 1.87, F110 1.89, F106 1.92", "F109": "H95 1.19, Ga81 2.18", "O111": "H113 0.96, Ga83 1.80", "H112": "O94 0.97"}, "bader_charges_e": {"Ga81": 2.0, "O94": -1.26, "H95": 0.69, "Mo105": 3.03, "F109": -0.79, "O111": -1.24, "H112": 0.61}, "gap_eV": {"r²SCAN+rVV10": 0.99, "HSE06-D3(BJ)": 2.12}, "dipole_e_Å": -0.65, "other_bonds_since_the_reactants": "Ga83–O111 formed, and Ga83–O97 parted"}, {"state": "intermediate 4", "is": "a minimum", "energy_eV": -0.4, "lengths_Å": {"Mo105–O111": 4.07, "H112–O94": 0.97, "H95–F109": 0.98, "O111–H112": 5.22, "O94–H95": 1.5, "Ga81–F109": 3.13, "Mo105–F109": 4.2}, "other_bonds_since_the_reactants": "Ga83–O111 formed, and Ga83–O97 parted"}, {"state": "intermediate 5", "is": "a minimum", "energy_eV": -0.46, "lengths_Å": {"Mo105–O111": 3.97, "H112–O94": 0.97, "H95–F109": 1.03, "O111–H112": 5.19, "O94–H95": 1.38, "Ga81–F109": 3.43, "Mo105–F109": 4.24}, "other_bonds_since_the_reactants": "Ga83–O111 formed, and Ga83–O97 parted"}, {"state": "saddle 4", "is": "a saddle", "energy_eV": -0.42, "lengths_Å": {"Mo105–O111": 3.24, "H112–O94": 0.97, "H95–F109": 1.01, "O111–H112": 5.14, "O94–H95": 1.4, "Ga81–F109": 3.42, "Mo105–F109": 4.19}, "angles_deg": {"H112–O111–Mo105": 109, "F109–Mo105–O111": 45, "O111–H112–O94": 18, "H95–O94–H112": 119, "O94–H95–F109": 170, "Ga81–F109–H95": 87, "Mo105–F109–H95": 138}, "imaginary_wavenumber_per_cm": 29, "stiff_vibrations_per_cm": [2317, 3505, 3621, 3793], "bonded_neighbours_Å": {"Ga81": "O79 1.83, O67 1.83, O66 1.85, O69 1.88", "O94": "H112 0.97, Zn62 1.99, Zn73 2.05", "H95": "F109 1.01", "Mo105": "O97 1.69, O66 2.10, F110 1.85, F107 1.87, F106 1.88, F108 1.93", "F109": "H95 1.01", "O111": "H113 0.96, Ga83 1.80", "H112": "O94 0.97"}, "bader_charges_e": {"Ga81": 1.96, "O94": -1.26, "H95": 0.72, "Mo105": 3.02, "F109": -0.79, "O111": -1.24, "H112": 0.61}, "gap_eV": {"r²SCAN+rVV10": 1.55, "HSE06-D3(BJ)": 2.68}, "dipole_e_Å": -0.8, "other_bonds_since_the_reactants": "Ga83–O111 formed, and Ga83–O97 parted"}, {"state": "the path's end", "is": "a minimum", "energy_eV": -0.64, "lengths_Å": {"Mo105–O111": 2.25, "H112–O94": 0.97, "H95–F109": 1.0, "O111–H112": 5.07, "O94–H95": 1.41, "Ga81–F109": 3.44, "Mo105–F109": 3.95}, "stiff_vibrations_per_cm": [2468, 3614, 3644, 3697], "bonded_neighbours_Å": {"Ga81": "O66 1.83, O79 1.83, O67 1.84, O69 1.88", "O94": "H112 0.97, Zn62 1.98, Zn73 2.05", "H95": "F109 1.00", "Mo105": "O97 1.70, O66 2.18, O111 2.25, F110 1.85, F107 1.90, F106 1.91, F108 1.98", "F109": "H95 1.00", "O111": "H113 0.97, Ga83 1.86, Mo105 2.25", "H112": "O94 0.97"}, "bader_charges_e": {"Ga81": 1.96, "O94": -1.26, "H95": 0.72, "Mo105": 3.0, "F109": -0.79, "O111": -1.22, "H112": 0.61}, "gap_eV": {"r²SCAN+rVV10": 1.97, "HSE06-D3(BJ)": 3.12}, "dipole_e_Å": -0.93, "other_bonds_since_the_reactants": "Ga83–O111 formed, and Ga83–O97 parted"}, {"state": "the surface after the step", "is": "a minimum", "lengths_Å": {"Mo105–O111": 2.22, "H112–O94": 0.96, "O111–H112": 4.25}, "stiff_vibrations_per_cm": [3792, 3798, 3839], "bonded_neighbours_Å": {"Ga81": "O79 1.82, O67 1.83, O66 1.84, O69 1.87", "O94": "H112 0.96, Zn62 1.94, Zn73 1.99", "Mo105": "O97 1.69, O66 2.16, O111 2.22, F110 1.86, F107 1.89, F106 1.93, F108 1.98", "O111": "H113 0.96, Ga83 1.87, Mo105 2.22", "H112": "O94 0.96"}, "bader_charges_e": {"Ga81": 1.96, "O94": -1.24, "Mo105": 3.0, "O111": -1.21, "H112": 0.58}, "gap_eV": {"r²SCAN+rVV10": 1.87, "HSE06-D3(BJ)": 3.0}, "band_edges_from_the_vacuum_eV": {"r²SCAN+rVV10": {"highest_filled": -6.19, "lowest_empty": -4.33}, "HSE06-D3(BJ)": {"highest_filled": -7.02, "lowest_empty": -4.01}}, "dipole_e_Å": -0.5, "other_bonds_since_the_reactants": "Ga83–O111 formed, and Ga83–O97 parted"}, {"state": "the leaving gas", "is": "a molecule of HF", "lengths_Å": {"H95–F109": 0.92}, "stiff_vibrations_per_cm": [4092], "bonded_neighbours_Å": {"H95": "F109 0.92", "F109": "H95 0.92"}, "bader_charges_e": {"H95": 0.72, "F109": -0.72}, "homo_lumo_gap_eV": {"r²SCAN+rVV10": 9.74, "HSE06-D3(BJ)": 10.74}}]}, "structures": {"about": "Positions in Å of the reacting groups and the atoms that hold them, with the vacuum along +z. The slab is periodic in its plane, so two bonded atoms may be printed a cell apart. The minima and saddles are r²SCAN+rVV10's.", "the path's start": "Zn62 9.68 11.13 15.77; O66 7.44 5.01 17.54; O67 8.35 7.80 15.32; O69 10.25 6.68 16.95; Zn73 10.20 8.37 16.15; O79 9.14 5.02 15.35; Ga81 8.45 6.33 16.51; Ga83 7.22 9.24 15.36; O94 9.36 9.90 17.28; H95 9.87 10.12 18.06; O97 5.80 6.10 16.07; Mo105 5.57 6.07 17.75; F106 6.14 6.09 19.56; F107 4.98 7.91 17.95; F108 3.68 5.96 17.76; F109 7.28 7.36 17.75; F110 5.19 4.22 18.06; O111 6.66 9.80 17.13; H112 7.56 9.87 17.53; H113 6.17 9.09 17.60", "saddle 1": "Zn62 9.69 11.13 15.71; O66 7.31 5.07 17.66; O67 8.36 7.76 15.40; O69 10.37 6.69 16.97; Zn73 10.24 8.39 16.20; O79 9.12 4.99 15.55; Ga81 8.52 6.38 16.69; Ga83 7.23 9.20 15.42; O94 9.53 9.98 17.29; H95 10.12 10.27 17.99; O97 5.55 5.69 16.11; Mo105 5.34 5.67 17.78; F106 5.96 6.00 19.54; F107 5.00 7.53 17.80; F108 3.47 5.55 17.95; F109 7.83 7.46 18.07; F110 5.12 3.83 18.21; O111 6.90 9.60 17.29; H112 7.79 10.00 17.50; H113 7.04 8.70 17.74", "saddle 2": "Zn62 9.71 11.06 15.71; O66 6.99 5.57 17.76; O67 8.43 7.71 15.45; O69 10.53 6.67 16.95; Zn73 10.49 8.05 15.71; O79 9.11 4.88 15.84; Ga81 8.64 6.45 16.83; Ga83 7.26 9.15 15.52; O94 9.33 10.17 17.44; H95 9.85 10.00 18.23; O97 5.22 4.99 16.08; Mo105 5.03 5.73 17.60; F106 5.28 6.35 19.39; F107 5.17 7.51 17.02; F108 3.17 6.07 17.58; F109 8.33 7.46 18.34; F110 4.57 4.09 18.43; O111 6.87 9.70 17.22; H112 8.33 9.95 17.58; H113 6.59 8.96 17.77", "saddle 3": "Zn62 9.57 11.03 15.71; O66 7.36 5.76 18.02; O67 8.32 7.83 15.49; O69 10.42 6.71 16.96; Zn73 10.42 8.25 15.94; O79 9.08 4.95 15.75; Ga81 8.57 6.50 16.75; Ga83 7.01 9.16 15.56; O94 9.77 9.83 17.34; H95 9.06 9.06 17.85; O97 5.51 5.55 16.41; Mo105 5.33 5.47 18.09; F106 5.91 5.40 19.91; F107 4.96 7.26 18.40; F108 3.49 5.20 18.32; F109 8.36 8.14 18.17; F110 5.44 3.59 18.18; O111 5.80 9.44 16.86; H112 10.47 10.16 17.92; H113 6.07 9.08 17.71", "saddle 4": "Zn62 9.51 11.04 15.72; O66 7.48 6.55 18.05; O67 8.39 7.92 15.52; O69 10.39 6.71 16.94; Zn73 10.38 8.40 16.15; O79 9.09 4.90 15.70; Ga81 8.57 6.43 16.56; Ga83 6.98 9.14 15.60; O94 9.93 10.00 17.36; H95 8.99 9.49 18.25; O97 5.87 5.58 16.49; Mo105 5.46 5.97 18.08; F106 5.61 7.28 19.42; F107 3.97 6.98 17.60; F108 4.00 4.73 18.34; F109 8.24 9.03 18.75; F110 6.20 4.62 19.12; O111 5.85 8.99 17.00; H112 10.73 10.43 17.71; H113 6.25 9.29 17.83", "the path's end": "Zn62 9.48 11.02 15.73; O66 7.47 6.40 17.99; O67 8.44 7.89 15.46; O69 10.41 6.70 16.93; Zn73 10.42 8.39 16.15; O79 9.11 4.90 15.65; Ga81 8.59 6.42 16.55; Ga83 7.02 9.06 15.61; O94 10.01 10.01 17.35; H95 9.05 9.51 18.27; O97 5.75 6.32 16.19; Mo105 5.31 6.65 17.80; F106 5.83 7.51 19.43; F107 3.87 7.88 17.94; F108 3.65 5.62 17.47; F109 8.30 9.05 18.75; F110 5.53 5.07 18.75; O111 6.09 8.67 17.17; H112 10.81 10.46 17.67; H113 6.54 9.03 17.96"}, "notes_on_the_results": {"doubts": ["The path's start lies 0.43 eV above the adsorbed complex. No path up to it was converged, so a higher saddle may lie there. Or a much easier way may start from that complex.", "At saddle 2 none of the step's own bonds is clearly forming or breaking: each is either well beyond a bond's length or little changed by the unstable mode, in which O94 moves most. So it's either a very loose saddle or that of another motion on the way, such as a group's turning. Values that rest on it are this path's, and a better path may lie lower."]}, "run_times": ["search for the lowest product with the learned potential PET-MAD and D3(BJ), 2 runs (112 to 113 atoms): 466 to 535 s each on 16 vCPUs (AMD EPYC).", "first guesses at the step's saddles with the learned potential PET-MAD and D3(BJ), 3 runs (112 to 113 atoms): 302 to 448 s each on 16 vCPUs (AMD EPYC, Intel Xeon).", "relaxations with a learned potential, and not DFT, 4 runs (110 to 113 atoms): 34 to 42 s each on one shared H100.", "checks of the proposed structures with the learned potential PET-MAD and D3(BJ), 4 runs (112 to 113 atoms): 39 to 1,026 s each on 8 vCPUs (AMD EPYC, Intel Xeon).", "r²SCAN+rVV10 relaxation in our DFT code, with the learned potential PET-MAD choosing the steps, 21 runs (105 to 113 atoms): 50 to 209 s each on 16 vCPUs (AMD EPYC, Intel Xeon).", "r²SCAN+rVV10 single point in our DFT code, with a search for lower electronic states, 37 runs (105 to 113 atoms): 74 to 344 s each on 16 vCPUs (AMD EPYC, Intel Xeon, Intel Xeon 6975P-C).", "r²SCAN+rVV10 relaxation of a molecule in our DFT code, with the learned potential PET-MAD choosing the steps, 4 runs (2 to 7 atoms): 19 to 55 s each on 8 vCPUs (AMD EPYC, Intel Xeon).", "r²SCAN+rVV10 single point of a molecule in our DFT code, with a search for lower electronic states, 4 runs (2 to 7 atoms): 15 to 57 s each on 8 vCPUs (AMD EPYC, Intel Xeon).", "relaxations with the learned potential PET-MAD and D3(BJ), 2 runs (110 to 111 atoms): 122 to 132 s each on 16 vCPUs (AMD EPYC).", "search for the step's paths with the learned potential PET-MAD and D3(BJ), 2 runs (113 atoms): 6,567 to 6,868 s each on 16 vCPUs (Intel Xeon).", "searches for saddles and their ends with a learned potential, and not DFT, 6 runs (113 atoms): 49 to 847 s each on one shared H100.", "turning groups about their bonds, with no energies, 2 runs: 2 s each on 4 vCPUs (AMD EPYC, Intel Xeon).", "r²SCAN+rVV10 search for saddles and their ends in our DFT code, with the learned potential PET-MAD choosing the steps, 5 runs (113 atoms): 568 to 1,953 s each on 16 vCPUs (AMD EPYC, Intel Xeon).", "rev-vdW-DF2 single point in our DFT code, with a search for lower electronic states, 2 runs (110 to 111 atoms): 61 to 89 s each on 16 vCPUs (AMD EPYC).", "RPBE single point in our DFT code, with a search for lower electronic states, 2 runs (110 to 111 atoms): 38 to 66 s each on 16 vCPUs (AMD EPYC, Intel Xeon).", "HSE06-D3(BJ) single point in our DFT code, with a search for lower electronic states, 2 runs (110 to 111 atoms): 14 to 15 s each on one H100.", "ωB97M-V single point in our DFT code, with a search for lower electronic states (111 atoms): 26 s on one H100.", "rev-vdW-DF2 single point of a molecule in our DFT code, with a search for lower electronic states, 3 runs (2 to 3 atoms): 12 to 24 s each on 8 vCPUs (AMD EPYC, Intel Xeon).", "RPBE single point of a molecule in our DFT code, with a search for lower electronic states, 3 runs (2 to 3 atoms): 6 to 15 s each on 8 vCPUs (AMD EPYC, Intel Xeon).", "HSE06-D3(BJ) single point of a molecule in our DFT code, with a search for lower electronic states, 3 runs (2 to 3 atoms): 12 to 32 s each on 8 vCPUs (AMD EPYC, Intel Xeon).", "rev-vdW-DF2 single points on 8 structures in our DFT code, with a search for lower electronic states (113 atoms): 720 s on 16 vCPUs (AMD EPYC).", "RPBE single points on 8 structures in our DFT code, with a search for lower electronic states (113 atoms): 683 s on 16 vCPUs (AMD EPYC).", "HSE06-D3(BJ) single points on 8 structures in our DFT code, with a search for lower electronic states (113 atoms): 130 s on one H100.", "r²SCAN+rVV10 force constants by finite differences in our DFT code, 16 runs (110 to 113 atoms): 389 to 2,745 s each on 16 vCPUs (AMD EPYC, Intel Xeon).", "r²SCAN+rVV10 force constants by finite differences in our DFT code, 3 runs (2 to 3 atoms): 29 to 71 s each on 8 vCPUs (AMD EPYC, Intel Xeon).", "rev-vdW-DF2 single points on 6 structures in our DFT code, with a search for lower electronic states (113 atoms): 303 s on 16 vCPUs (AMD EPYC).", "RPBE single points on 6 structures in our DFT code, with a search for lower electronic states (113 atoms): 359 s on 16 vCPUs (Intel Xeon).", "HSE06-D3(BJ) single points on 6 structures in our DFT code, with a search for lower electronic states (113 atoms): 106 s on one H100."]}